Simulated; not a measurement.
{"formula": "ZrNi4In", "space_group": "F-43m", "property": "orbital make-up of the electronic states", "method": {"name": "r²SCAN, with Löwdin's projections of the states", "program": "our DFT code", "known_error": "In our tests on 61 crystals, our DFT code and VASP agreed within 0.05 eV on a centre and 1 point on a share nine times in ten, but another choice of orbitals often changes a share by 10 to 60% of itself, and typically moves a centre by 0.1 eV, or by 0.3 for an early metal's d and 0.7 for a metal's p."}, "notes": ["Our DFT code projects the states on free atoms' orbitals, made orthogonal by Löwdin's method, and our own script averages over energy, so counts and shares are approximate.", "A shell's centre is the mean energy of the middle 80% of its filled states, over all its element's atoms, and its marks are the means around their 10% and 90% points. Its count includes its share of the bonds, so a formally empty shell has one too.", "Energies are from the Fermi level, and states are counted down to −12 eV, or −17 for Zr 4d, In 5s and In 5p. A shell may have gaps between its marks, so its centre is a mean and needn't be a level. Weight in a distant band can pull a mark far out, and the centre too.", "Densities of states are of both spins, and are converged to about 5%, except beside narrow peaks and in dips. Those at the Fermi level are averaged over about 0.1 eV, so beside a steep edge they take in its tail.", "The rest of the states lies in shells that aren't named, such as most elements' outer s, or in no orbital, as between the atoms. Most metals' empty p shells aren't projected on, so their neighbours' counts and shares take in part of that weight.", "These states are calculated without spin–orbit coupling, which would split In 5p."], "caution": "The crystal's structure or ground state is in some doubt; see the notes after the results.", "values": {"filled_shells": {"Zr 4d": {"electrons_per_atom": 3.2, "centre_eV": -2.95, "lower_mark_eV": -5.7, "upper_mark_eV": -0.9}, "Ni 3d": {"electrons_per_atom": 8.8, "centre_eV": -2.1, "lower_mark_eV": -3.7, "upper_mark_eV": -0.7}, "In 5s": {"electrons_per_atom": 1.2, "centre_eV": -7.02, "lower_mark_eV": -8.7, "upper_mark_eV": -2.7}, "In 5p": {"electrons_per_atom": 2.5, "centre_eV": -3.91, "lower_mark_eV": -6.3, "upper_mark_eV": -1.1}}, "states_at_the_fermi_level_per_eV_per_atom": 0.79, "mean_states_per_eV_per_atom_in_ranges_from_the_fermi_level": {"−1.5 to 0 eV": 1.54, "−0.3 to 0 eV": 0.79, "0 to 0.3 eV": 0.83, "0 to 1.5 eV": 0.56}, "shares_at_the_fermi_level_percent": {"Ni 3d": 64, "In 5p": 12, "Zr 4d": 11, "In 5s": 1, "the rest": 12}, "states_at_the_fermi_level_per_eV_per_atom_of_its_element": {"Zr 4d": 0.51, "Ni 3d": 0.76, "In 5s": 0.027, "In 5p": 0.58}}, "structure": {"cell": {"a": 6.862}, "sites": [["Zr", "4a", 0, 0, 0], ["Ni", "16e", 0.6248, 0.6248, 0.6248], ["In", "4c", 0.25, 0.25, 0.25]], "relaxed_in": "r²SCAN", "starting_structure": "a calculated one from the Materials Project"}, "ground_state": {"method": "r²SCAN", "program": "our DFT code", "energy_above_hull_meV_per_atom": 0, "magnetic_order": "ferromagnetic", "kind_of_order_is_decided_in_this_method": false}, "notes_on_the_results": {"notes": ["Within 1.5 eV of the Fermi level the density of states, per eV and atom and averaged over about 0.1 eV, is highest (3.00) at −1.25 eV. It stays above half of that from −1.48 to −0.83 eV. Within 1.5 eV of the Fermi level it is lowest (0.11) at +0.90 eV.", "The remaining notes are on the crystal's structure and ground state.", "The magnetic order is undecided, since the lowest states are too close to rank with confidence. DFT often gives a metal weak moments that the real one lacks, so this one's may not be real."]}, "run_times": {"this_property": ["Our DFT code, r²SCAN single point with density of states (6 atoms, 9×9×9 k-mesh, 17×17×17 k-mesh for the density of states, spin-polarised): 1.9 min on 4 vCPUs (AMD EPYC)."]}}